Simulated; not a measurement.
{"material": "amorphous Ga₀.₇Al₀.₃O₁.₅ on Ge", "family": "amorphous insulators on silicon, germanium and other cubic channels", "design": {"channel": "Ge", "host": "Ga", "guest": "Al", "share": 0.3, "nitrogen": 0}, "what": "one periodic stack of amorphous Ga₀.₇Al₀.₃O₁.₅ and Ge(001), with two interfaces", "formula": "Al18Ga42Ge88O106", "method": "A stack is periodic, with two abrupt interfaces on Ge(001), and has no native oxide, interlayer, hydrogen or fixed charge. The insulator has just enough extra anions to take the electrons of the faces' cut bonds. The insulator was melted and quenched between the faces by the learned potential PET-MAD, with every mass set to 25 u, under restraints that keep the channel whole, its back bonds free of anions, the anions apart and the film unpolarised. Then r²SCAN relaxed it for up to about eight steps at one k-point, with the channel's inner planes held, and lined up the two sides by the potentials at their atoms. The insulator's edges are medians over 6 cells of the glass alone, which PET-MAD quenched and r²SCAN relaxed. They are from PBE0 with 1/ε∞ of exact exchange, in one snapshot of PET-MAD's zero-point and 300 K vibrations. The channel's edges are HSE06's at r²SCAN's lattice, with the valence edge raised as spin–orbit coupling raises r²SCAN's. The code is our DFT code, but for the channel's lattice and spin–orbit shift and the glass's ε∞, which are VASP's.", "check_against_measurements": {"summary": "This method failed its check, against internal photoemission from one group on 12 channels and photoemission from seven groups on silicon. Between channels, a change in the insulator's conduction edge over the channel's valence edge was 0.68 eV off (root mean square), where 0.5 was allowed and predicting no change gives 0.70. A change of insulator was 0.69 eV off for electrons, against 0.64, and 0.87 for holes, against 0.92. Without silica, both were about twice as far off as predicting no change. Against internal photoemission, the conduction edges of insulators other than silica lay 0.5 eV too low on silicon, on average, and 0.5 eV too high on germanium. Barriers for holes were 0.7 eV too high on average, and Al₂O₃'s and HfO₂'s on silicon 0.9 to 2.3 eV too high. Nine of the alloy channels weren't compared, SiGe among them. The channel's gap, which the barrier for electrons subtracts, is unchecked, as are the density, the permittivity and the bonds.", "properties": {}}, "caveats": ["The potential feels no long-range field, and it sets where the ions near the interface end up, and so the interface's dipole. Melting eight pairs again in r²SCAN moved their mean barriers by up to 0.7 eV, and the standard errors leave that out.", "A stack has a gap if r²SCAN gives it over 0.3 eV at its one k-point. The others are averaged in, and the mean is unsound if they are the majority.", "By our own rule, a cell is partly crystallised if its cations' strongest Bragg peak is over half a perfect crystal's. Glassy ones have 0.15 to 0.4 of it, and some lie between.", "The hybrid's gaps of these glasses can miss those of real films by about 2 eV either way. Silica's is 9.9 eV against a measured 8.9 (Afanas'ev and Stesmans, 2000)."], "this_stack": {"electron_barrier_ev": 0.233, "hole_barrier_ev": 4.525, "r2scan_gap_at_one_k_point_ev": 0.472}, "mean_of_all_stacks": {"electron_barrier_ev": 0.744, "hole_barrier_ev": 4.016, "percent_with_a_gap": 100.0}, "partly_crystallised": false, "strongest_bragg_peak_of_the_cations": 0.178, "mean_atom_of_the_channel_faces": {"bonds_to_insulator_anions": 2.0, "bonds_to_insulator_cations": 0.125, "bonds_along_the_face": 0.0, "share_with_under_four_bonds": 0.0}, "largest_force_left_ev_angstrom": 0.112, "quench_ps": 14.1, "structure_from_learned_potential": {"lattice_angstrom": [[11.361, 0.0, 0.0], [0.0, 11.361, 0.0], [0.0, 0.0, 32.242]], "sites_fractional": [["Ge", 0.0301, 0.0071, 0.4446], ["Ge", 0.2357, 0.2216, 0.4485], ["Ge", 0.9904, 0.4901, 0.4349], ["Ge", 0.2599, 0.7599, 0.4415], ["Ge", 0.5323, 0.0138, 0.4355], ["Ge", 0.7447, 0.2233, 0.4399], ["Ge", 0.5139, 0.5197, 0.4447], ["Ge", 0.721, 0.7299, 0.4448], ["Ge", 0.1424, 0.3744, 0.3999], ["Ge", 0.3742, 0.121, 0.3991], ["Ge", 0.1285, 0.8722, 0.3963], ["Ge", 0.3848, 0.6314, 0.3973], ["Ge", 0.6294, 0.3759, 0.4014], ["Ge", 0.8883, 0.1178, 0.3985], ["Ge", 0.64, 0.8754, 0.3941], ["Ge", 0.8674, 0.628, 0.3973], ["Ge", 0.0069, 0.2537, 0.3551], ["Ge", 0.2506, 0.0002, 0.3531], ["Ge", 0.9971, 0.7514, 0.3538], ["Ge", 0.257, 0.5047, 0.3541], ["Ge", 0.4991, 0.2531, 0.3558], ["Ge", 0.7608, 0.0037, 0.3521], ["Ge", 0.5056, 0.7536, 0.3525], ["Ge", 0.747, 0.4988, 0.3535], ["Ge", 0.125, 0.125, 0.3083], ["Ge", 0.375, 0.375, 0.3083], ["Ge", 0.125, 0.625, 0.3083], ["Ge", 0.375, 0.875, 0.3083], ["Ge", 0.625, 0.125, 0.3083], ["Ge", 0.875, 0.375, 0.3083], ["Ge", 0.625, 0.625, 0.3083], ["Ge", 0.875, 0.875, 0.3083], ["Ge", 0.0, 0.0, 0.2643], ["Ge", 0.25, 0.25, 0.2643], ["Ge", 0.0, 0.5, 0.2643], ["Ge", 0.25, 0.75, 0.2643], ["Ge", 0.5, 0.0, 0.2643], ["Ge", 0.75, 0.25, 0.2643], ["Ge", 0.5, 0.5, 0.2643], ["Ge", 0.75, 0.75, 0.2643], ["Ge", 0.125, 0.375, 0.2202], ["Ge", 0.375, 0.125, 0.2202], ["Ge", 0.125, 0.875, 0.2202], ["Ge", 0.375, 0.625, 0.2202], ["Ge", 0.625, 0.375, 0.2202], ["Ge", 0.875, 0.125, 0.2202], ["Ge", 0.625, 0.875, 0.2202], ["Ge", 0.875, 0.625, 0.2202], ["Ge", 0.0, 0.25, 0.1762], ["Ge", 0.25, 0.0, 0.1762], ["Ge", 0.0, 0.75, 0.1762], ["Ge", 0.25, 0.5, 0.1762], ["Ge", 0.5, 0.25, 0.1762], ["Ge", 0.75, 0.0, 0.1762], ["Ge", 0.5, 0.75, 0.1762], ["Ge", 0.75, 0.5, 0.1762], ["Ge", 0.125, 0.125, 0.1321], ["Ge", 0.375, 0.375, 0.1321], ["Ge", 0.125, 0.625, 0.1321], ["Ge", 0.375, 0.875, 0.1321], ["Ge", 0.625, 0.125, 0.1321], ["Ge", 0.875, 0.375, 0.1321], ["Ge", 0.625, 0.625, 0.1321], ["Ge", 0.875, 0.875, 0.1321], ["Ge", 0.0021, 0.0003, 0.0838], ["Ge", 0.2539, 0.246, 0.0866], ["Ge", 0.003, 0.4976, 0.0895], ["Ge", 0.2539, 0.7472, 0.088], ["Ge", 0.5007, 0.0013, 0.087], ["Ge", 0.7548, 0.2477, 0.0862], ["Ge", 0.5071, 0.4953, 0.0859], ["Ge", 0.7517, 0.7471, 0.086], ["Ge", 0.1327, 0.3802, 0.046], ["Ge", 0.3798, 0.1249, 0.04], ["Ge", 0.1371, 0.8715, 0.0421], ["Ge", 0.381, 0.6257, 0.0442], ["Ge", 0.6257, 0.3624, 0.0402], ["Ge", 0.8807, 0.1304, 0.0373], ["Ge", 0.6297, 0.8808, 0.0431], ["Ge", 0.8769, 0.6115, 0.0448], ["Ge", 0.009, 0.2774, 0.9962], ["Ge", 0.2779, 0.9735, 0.9939], ["Ge", 0.9968, 0.7471, 0.0046], ["Ge", 0.2425, 0.516, 0.0001], ["Ge", 0.5133, 0.2288, 0.9863], ["Ge", 0.7239, 0.0242, 0.9957], ["Ge", 0.4895, 0.7673, 0.001], ["Ge", 0.7815, 0.4655, 0.9983], ["O", 0.9525, 0.5664, 0.7906], ["O", 0.7609, 0.3969, 0.7349], ["O", 0.9795, 0.9379, 0.4905], ["O", 0.2542, 0.7848, 0.6155], ["O", 0.3993, 0.9498, 0.6394], ["O", 0.8186, 0.7691, 0.8229], ["Al", 0.604, 0.0664, 0.7546], ["Ga", 0.08, 0.1494, 0.7479], ["Al", 0.1461, 0.4159, 0.8598], ["Al", 0.4607, 0.0791, 0.6617], ["O", 0.123, 0.5295, 0.5545], ["O", 0.0265, 0.765, 0.7099], ["O", 0.6881, 0.393, 0.8756], ["Al", 0.5697, 0.2837, 0.6044], ["Al", 0.6535, 0.2697, 0.9065], ["O", 0.3684, 0.3734, 0.7341], ["Al", 0.3247, 0.503, 0.9061], ["O", 0.9134, 0.5432, 0.6907], ["Ga", 0.3332, 0.3629, 0.791], ["Ga", 0.4687, 0.901, 0.8346], ["Ga", 0.1861, 0.8228, 0.8306], ["Ga", 0.7322, 0.1505, 0.6646], ["Ga", 0.3716, 0.7755, 0.6596], ["O", 0.228, 0.9415, 0.7836], ["Ga", 0.1507, 0.8538, 0.7425], ["O", 0.201, 0.406, 0.6564], ["O", 0.3837, 0.8628, 0.9715], ["Ga", 0.0588, 0.4959, 0.6662], ["O", 0.5952, 0.8059, 0.8202], ["O", 0.7286, 0.9733, 0.8652], ["O", 0.715, 0.9502, 0.7685], ["O", 0.7882, 0.2326, 0.4947], ["O", 0.806, 0.2276, 0.9038], ["Al", 0.7152, 0.794, 0.782], ["O", 0.9697, 0.4156, 0.6237], ["Ga", 0.0438, 0.8867, 0.5393], ["Ga", 0.1166, 0.6777, 0.9183], ["O", 0.2478, 0.8125, 0.6959], ["O", 0.9077, 0.38, 0.5514], ["Ga", 0.8811, 0.8923, 0.6243], ["O", 0.1454, 0.5263, 0.7198], ["O", 0.475, 0.4925, 0.8882], ["Al", 0.1042, 0.6182, 0.5084], ["O", 0.0654, 0.7324, 0.8605], ["Ga", 0.352, 0.2022, 0.7248], ["O", 0.1561, 0.7264, 0.782], ["Ga", 0.2085, 0.6458, 0.5849], ["O", 0.5889, 0.3216, 0.9515], ["O", 0.477, 0.3514, 0.8181], ["O", 0.6963, 0.0149, 0.544], ["O", 0.8062, 0.7711, 0.9097], ["O", 0.8457, 0.0302, 0.6549], ["Ga", 0.7222, 0.6062, 0.5314], ["Al", 0.5272, 0.618, 0.9181], ["Ga", 0.0069, 0.0312, 0.6739], ["O", 0.6197, 0.1341, 0.4504], ["O", 0.376, 0.6604, 0.918], ["O", 0.8853, 0.8616, 0.9994], ["O", 0.5914, 0.0949, 0.9766], ["O", 0.4389, 0.4717, 0.4886], ["Al", 0.3988, 0.924, 0.5117], ["Ga", 0.8423, 0.0692, 0.8959], ["O", 0.8259, 0.7609, 0.6508], ["O", 0.2115, 0.2228, 0.5878], ["O", 0.9046, 0.3621, 0.446], ["O", 0.8789, 0.548, 0.8763], ["O", 0.5301, 0.3979, 0.637], ["O", 0.0564, 0.9995, 0.7261], ["O", 0.4611, 0.9334, 0.8957], ["O", 0.0125, 0.3372, 0.8572], ["O", 0.9833, 0.5434, 0.4877], ["Ga", 0.4962, 0.7069, 0.5762], ["Ga", 0.2325, 0.0762, 0.8198], ["O", 0.349, 0.117, 0.8583], ["O", 0.5591, 0.1702, 0.8799], ["Al", 0.8807, 0.8667, 0.9444], ["O", 0.2897, 0.2648, 0.4967], ["O", 0.1491, 0.9731, 0.8551], ["O", 0.4576, 0.3074, 0.5635], ["O", 0.8939, 0.1087, 0.8374], ["Ga", 0.2906, 0.4746, 0.6991], ["O", 0.5068, 0.7119, 0.6343], ["O", 0.3892, 0.5927, 0.6827], ["Ga", 0.2077, 0.2438, 0.6506], ["O", 0.1134, 0.1803, 0.803], ["O", 0.0378, 0.9023, 0.6404], ["Ga", 0.1194, 0.7718, 0.6605], ["Al", 0.8654, 0.3054, 0.5997], ["O", 0.1001, 0.6285, 0.6328], ["Ga", 0.4804, 0.1829, 0.8266], ["O", 0.8002, 0.2972, 0.6527], ["Ga", 0.5787, 0.4683, 0.843], ["O", 0.1042, 0.2563, 0.9529], ["O", 0.3931, 0.1879, 0.9442], ["O", 0.2678, 0.349, 0.8844], ["O", 0.9897, 0.7408, 0.9481], ["Al", 0.9665, 0.2332, 0.8155], ["O", 0.7123, 0.2684, 0.5798], ["O", 0.2023, 0.8179, 0.919], ["O", 0.3113, 0.4324, 0.9576], ["O", 0.6928, 0.5607, 0.653], ["O", 0.7579, 0.7519, 0.5007], ["Ga", 0.2564, 0.2778, 0.9371], ["O", 0.5223, 0.9397, 0.4826], ["O", 0.5785, 0.5704, 0.5587], ["O", 0.8381, 0.6044, 0.5765], ["Ga", 0.7589, 0.0434, 0.8154], ["Ga", 0.3086, 0.933, 0.5891], ["O", 0.3607, 0.5883, 0.5729], ["O", 0.4818, 0.0818, 0.7172], ["O", 0.899, 0.3762, 0.9774], ["O", 0.1243, 0.1194, 0.4642], ["Ga", 0.8496, 0.3899, 0.4992], ["O", 0.1992, 0.4517, 0.8068], ["O", 0.3416, 0.8055, 0.8494], ["O", 0.9302, 0.2078, 0.7585], ["O", 0.9188, 0.1635, 0.5775], ["Ga", 0.7997, 0.4916, 0.782], ["O", 0.2891, 0.8688, 0.4792], ["Al", 0.7476, 0.6681, 0.6166], ["O", 0.5851, 0.1461, 0.6364], ["Ga", 0.8782, 0.7024, 0.7045], ["O", 0.6422, 0.6518, 0.8838], ["Ga", 0.4503, 0.4688, 0.5444], ["O", 0.7305, 0.4923, 0.4938], ["O", 0.5895, 0.6539, 0.4581], ["O", 0.3409, 0.1952, 0.7838], ["O", 0.5684, 0.6936, 0.9629], ["O", 0.6635, 0.5443, 0.8033], ["O", 0.1761, 0.5448, 0.89], ["O", 0.0709, 0.1515, 0.6441], ["Ga", 0.935, 0.6653, 0.8382], ["Ga", 0.5222, 0.5486, 0.6519], ["Ga", 0.3292, 0.2069, 0.5472], ["O", 0.7076, 0.1529, 0.7197], ["Ga", 0.7856, 0.4434, 0.6802], ["O", 0.9678, 0.9754, 0.9165], ["O", 0.672, 0.7636, 0.5795], ["O", 0.5066, 0.0305, 0.8015], ["Ga", 0.0776, 0.1279, 0.5857], ["Al", 0.3552, 0.8146, 0.9096], ["O", 0.3586, 0.195, 0.6637], ["Ga", 0.7723, 0.1501, 0.5438], ["Ga", 0.7055, 0.8074, 0.8659], ["Ga", 0.9748, 0.5091, 0.5765], ["O", 0.223, 0.0373, 0.9474], ["O", 0.3622, 0.045, 0.5471], ["Ga", 0.1121, 0.5714, 0.773], ["O", 0.414, 0.8324, 0.5557], ["O", 0.6732, 0.1732, 0.7924], ["O", 0.1505, 0.6144, 0.9741], ["O", 0.1146, 0.7427, 0.5419], ["Ga", 0.1258, 0.9614, 0.9106], ["O", 0.1892, 0.6398, 0.4653], ["O", 0.1431, 0.9849, 0.5698], ["O", 0.7701, 0.9862, 0.945], ["O", 0.7604, 0.7049, 0.7411], ["Al", 0.7776, 0.6179, 0.9109], ["Ga", 0.8508, 0.377, 0.8695], ["O", 0.8384, 0.3428, 0.809], ["Al", 0.4391, 0.0895, 0.9031], ["O", 0.8964, 0.878, 0.5684], ["Ga", 0.7479, 0.8683, 0.5421], ["Al", 0.7774, 0.2519, 0.7581], ["O", 0.7412, 0.5334, 0.9522], ["O", 0.1884, 0.2122, 0.7135]]}, "structure_after_r2scan": {"lattice_angstrom": [[11.361, 0.0, 0.0], [0.0, 11.361, 0.0], [0.0, 0.0, 32.242]], "sites_fractional": [["Ge", 0.0204, 0.0081, 0.4428], ["Ge", 0.2247, 0.2224, 0.447], ["Ge", 0.9797, 0.4866, 0.4329], ["Ge", 0.2477, 0.7553, 0.441], ["Ge", 0.524, 0.0134, 0.4361], ["Ge", 0.7344, 0.2204, 0.439], ["Ge", 0.5074, 0.5176, 0.4429], ["Ge", 0.7129, 0.73, 0.4432], ["Ge", 0.1354, 0.3749, 0.3995], ["Ge", 0.3672, 0.1205, 0.4], ["Ge", 0.1222, 0.8715, 0.3962], ["Ge", 0.3777, 0.6308, 0.3977], ["Ge", 0.6239, 0.3742, 0.4015], ["Ge", 0.8801, 0.118, 0.398], ["Ge", 0.6312, 0.8773, 0.3942], ["Ge", 0.8617, 0.6282, 0.3967], ["Ge", 0.0033, 0.2515, 0.3543], ["Ge", 0.2479, 0.9979, 0.3527], ["Ge", 0.9941, 0.7498, 0.3528], ["Ge", 0.2533, 0.5031, 0.3534], ["Ge", 0.4961, 0.2503, 0.3553], ["Ge", 0.757, 0.0007, 0.3514], ["Ge", 0.5016, 0.7501, 0.3521], ["Ge", 0.7431, 0.4961, 0.353], ["Ge", 0.125, 0.125, 0.3083], ["Ge", 0.375, 0.375, 0.3083], ["Ge", 0.125, 0.625, 0.3083], ["Ge", 0.375, 0.875, 0.3083], ["Ge", 0.625, 0.125, 0.3083], ["Ge", 0.875, 0.375, 0.3083], ["Ge", 0.625, 0.625, 0.3083], ["Ge", 0.875, 0.875, 0.3083], ["Ge", 0.0, 0.0, 0.2643], ["Ge", 0.25, 0.25, 0.2643], ["Ge", 0.0, 0.5, 0.2643], ["Ge", 0.25, 0.75, 0.2643], ["Ge", 0.5, 0.0, 0.2643], ["Ge", 0.75, 0.25, 0.2643], ["Ge", 0.5, 0.5, 0.2643], ["Ge", 0.75, 0.75, 0.2643], ["Ge", 0.125, 0.375, 0.2202], ["Ge", 0.375, 0.125, 0.2202], ["Ge", 0.125, 0.875, 0.2202], ["Ge", 0.375, 0.625, 0.2202], ["Ge", 0.625, 0.375, 0.2202], ["Ge", 0.875, 0.125, 0.2202], ["Ge", 0.625, 0.875, 0.2202], ["Ge", 0.875, 0.625, 0.2202], ["Ge", 0.0, 0.25, 0.1762], ["Ge", 0.25, 0.0, 0.1762], ["Ge", 0.0, 0.75, 0.1762], ["Ge", 0.25, 0.5, 0.1762], ["Ge", 0.5, 0.25, 0.1762], ["Ge", 0.75, 0.0, 0.1762], ["Ge", 0.5, 0.75, 0.1762], ["Ge", 0.75, 0.5, 0.1762], ["Ge", 0.125, 0.125, 0.1321], ["Ge", 0.375, 0.375, 0.1321], ["Ge", 0.125, 0.625, 0.1321], ["Ge", 0.375, 0.875, 0.1321], ["Ge", 0.625, 0.125, 0.1321], ["Ge", 0.875, 0.375, 0.1321], ["Ge", 0.625, 0.625, 0.1321], ["Ge", 0.875, 0.875, 0.1321], ["Ge", 0.0018, 0.9998, 0.0851], ["Ge", 0.2522, 0.2472, 0.0864], ["Ge", 0.0008, 0.4996, 0.0898], ["Ge", 0.2517, 0.7465, 0.0886], ["Ge", 0.4963, 0.0045, 0.0866], ["Ge", 0.757, 0.2468, 0.0871], ["Ge", 0.5025, 0.4999, 0.0867], ["Ge", 0.7469, 0.7501, 0.0864], ["Ge", 0.1271, 0.38, 0.0459], ["Ge", 0.3747, 0.1271, 0.0374], ["Ge", 0.131, 0.8679, 0.0432], ["Ge", 0.3733, 0.6246, 0.0427], ["Ge", 0.6318, 0.3733, 0.0442], ["Ge", 0.8818, 0.1277, 0.0378], ["Ge", 0.6207, 0.8801, 0.0422], ["Ge", 0.8738, 0.616, 0.0456], ["Ge", 0.0013, 0.2784, 0.9967], ["Ge", 0.2635, 0.9735, 0.9956], ["Ge", 0.9868, 0.7521, 0.0047], ["Ge", 0.2303, 0.5168, 0.9993], ["Ge", 0.526, 0.2433, 0.9967], ["Ge", 0.7256, 0.0223, 0.9987], ["Ge", 0.4763, 0.7696, 0.9997], ["Ge", 0.779, 0.4721, 0.0], ["O", 0.9281, 0.565, 0.7897], ["O", 0.7386, 0.3968, 0.7335], ["O", 0.9647, 0.9403, 0.4887], ["O", 0.2308, 0.7851, 0.614], ["O", 0.3744, 0.9502, 0.6384], ["O", 0.7964, 0.7681, 0.8224], ["Al", 0.5807, 0.0653, 0.753], ["Ga", 0.0543, 0.1474, 0.747], ["Al", 0.1204, 0.4144, 0.8595], ["Al", 0.4377, 0.0796, 0.6604], ["O", 0.1027, 0.5276, 0.5545], ["O", 0.0033, 0.7634, 0.7088], ["O", 0.6614, 0.3918, 0.8759], ["Al", 0.5492, 0.2851, 0.6028], ["Al", 0.6246, 0.2697, 0.9081], ["O", 0.3416, 0.3714, 0.7331], ["Al", 0.301, 0.5012, 0.9043], ["O", 0.8891, 0.5442, 0.6896], ["Ga", 0.3064, 0.3597, 0.7899], ["Ga", 0.4452, 0.8993, 0.8335], ["Ga", 0.1617, 0.8214, 0.8303], ["Ga", 0.7089, 0.1509, 0.663], ["Ga", 0.3475, 0.7806, 0.6575], ["O", 0.1987, 0.9388, 0.7828], ["Ga", 0.1254, 0.8497, 0.7413], ["O", 0.1765, 0.4038, 0.6555], ["O", 0.367, 0.8632, 0.9704], ["Ga", 0.0353, 0.4959, 0.6653], ["O", 0.573, 0.8051, 0.8194], ["O", 0.7022, 0.972, 0.8653], ["O", 0.6923, 0.9518, 0.7684], ["O", 0.7825, 0.2292, 0.4938], ["O", 0.7783, 0.2272, 0.9045], ["Al", 0.6935, 0.7957, 0.7816], ["O", 0.9458, 0.4166, 0.6234], ["Ga", 0.0245, 0.8843, 0.537], ["Ga", 0.0982, 0.6765, 0.9187], ["O", 0.2241, 0.8111, 0.6947], ["O", 0.8899, 0.3789, 0.551], ["Ga", 0.8575, 0.8931, 0.6221], ["O", 0.1207, 0.524, 0.7189], ["O", 0.4499, 0.4956, 0.8851], ["Al", 0.0866, 0.6137, 0.5073], ["O", 0.0421, 0.7315, 0.8595], ["Ga", 0.3259, 0.201, 0.7233], ["O", 0.1322, 0.7232, 0.7811], ["Ga", 0.1885, 0.6451, 0.5836], ["O", 0.5508, 0.3247, 0.951], ["O", 0.4519, 0.349, 0.8162], ["O", 0.6793, 0.0142, 0.547], ["O", 0.7864, 0.7686, 0.9092], ["O", 0.8206, 0.0289, 0.6538], ["Ga", 0.7032, 0.6018, 0.5279], ["Al", 0.5029, 0.6184, 0.916], ["Ga", 0.9822, 0.0306, 0.6727], ["O", 0.6123, 0.1311, 0.4532], ["O", 0.3526, 0.6601, 0.9172], ["O", 0.8738, 0.8645, 0.9984], ["O", 0.6099, 0.1188, 0.9819], ["O", 0.4276, 0.4714, 0.4865], ["Al", 0.3835, 0.9242, 0.5106], ["Ga", 0.8154, 0.068, 0.8969], ["O", 0.8042, 0.7611, 0.6491], ["O", 0.191, 0.2196, 0.5867], ["O", 0.8939, 0.359, 0.4441], ["O", 0.8538, 0.5455, 0.875], ["O", 0.5128, 0.3975, 0.6367], ["O", 0.0315, 0.9981, 0.7249], ["O", 0.4368, 0.934, 0.8939], ["O", 0.9863, 0.336, 0.8562], ["O", 0.967, 0.5363, 0.4869], ["Ga", 0.4781, 0.7089, 0.575], ["Ga", 0.2069, 0.0738, 0.8186], ["O", 0.3274, 0.1148, 0.8547], ["O", 0.5353, 0.171, 0.8784], ["Al", 0.8627, 0.8642, 0.9434], ["O", 0.272, 0.27, 0.4961], ["O", 0.1304, 0.9729, 0.856], ["O", 0.4359, 0.3097, 0.5632], ["O", 0.8647, 0.1104, 0.8375], ["Ga", 0.2662, 0.473, 0.6979], ["O", 0.4807, 0.7112, 0.6335], ["O", 0.366, 0.5891, 0.682], ["Ga", 0.1833, 0.2427, 0.6489], ["O", 0.0869, 0.1772, 0.8022], ["O", 0.0132, 0.9015, 0.6396], ["Ga", 0.0958, 0.7716, 0.659], ["Al", 0.8444, 0.3044, 0.5985], ["O", 0.0796, 0.6274, 0.6321], ["Ga", 0.4592, 0.1814, 0.8245], ["O", 0.7787, 0.2966, 0.6517], ["Ga", 0.5545, 0.4641, 0.8414], ["O", 0.0867, 0.2618, 0.9511], ["O", 0.3575, 0.1708, 0.9411], ["O", 0.2452, 0.3499, 0.8826], ["O", 0.9726, 0.7403, 0.9481], ["Al", 0.9404, 0.2318, 0.8149], ["O", 0.6917, 0.2675, 0.5787], ["O", 0.1818, 0.8174, 0.9175], ["O", 0.2925, 0.4333, 0.9557], ["O", 0.6696, 0.563, 0.6521], ["O", 0.7452, 0.7492, 0.5006], ["Ga", 0.2405, 0.2763, 0.9359], ["O", 0.5107, 0.9368, 0.4832], ["O", 0.5599, 0.5733, 0.5567], ["O", 0.8149, 0.6025, 0.5753], ["Ga", 0.7298, 0.045, 0.8159], ["Ga", 0.2863, 0.9331, 0.5869], ["O", 0.3414, 0.5889, 0.5712], ["O", 0.4593, 0.0798, 0.7158], ["O", 0.8886, 0.3759, 0.9794], ["O", 0.1144, 0.1196, 0.4632], ["Ga", 0.8417, 0.3884, 0.4973], ["O", 0.173, 0.4498, 0.806], ["O", 0.3183, 0.8039, 0.848], ["O", 0.905, 0.2075, 0.7579], ["O", 0.8984, 0.1625, 0.5769], ["Ga", 0.7767, 0.4894, 0.7812], ["O", 0.2748, 0.8645, 0.4792], ["Al", 0.7255, 0.6683, 0.6148], ["O", 0.5615, 0.1477, 0.6353], ["Ga", 0.8535, 0.7032, 0.7028], ["O", 0.6215, 0.6503, 0.8832], ["Ga", 0.4316, 0.4709, 0.542], ["O", 0.7134, 0.4801, 0.4942], ["O", 0.5851, 0.6498, 0.4579], ["O", 0.3149, 0.193, 0.7818], ["O", 0.5485, 0.6937, 0.9603], ["O", 0.6399, 0.541, 0.8022], ["O", 0.1511, 0.5436, 0.8895], ["O", 0.0483, 0.149, 0.6425], ["Ga", 0.9118, 0.6632, 0.8378], ["Ga", 0.4985, 0.5483, 0.6514], ["Ga", 0.3093, 0.208, 0.5457], ["O", 0.6845, 0.1525, 0.7184], ["Ga", 0.762, 0.4439, 0.6786], ["O", 0.9437, 0.972, 0.9133], ["O", 0.6496, 0.7682, 0.5799], ["O", 0.4839, 0.0282, 0.7997], ["Ga", 0.0562, 0.1259, 0.584], ["Al", 0.3343, 0.8149, 0.9096], ["O", 0.3336, 0.1931, 0.6628], ["Ga", 0.7528, 0.1501, 0.542], ["Ga", 0.6841, 0.8056, 0.8655], ["Ga", 0.9533, 0.5094, 0.5756], ["O", 0.1766, 0.0294, 0.9552], ["O", 0.3426, 0.0458, 0.5458], ["Ga", 0.0876, 0.569, 0.7721], ["O", 0.3945, 0.834, 0.5555], ["O", 0.6459, 0.1741, 0.791], ["O", 0.1365, 0.6169, 0.9745], ["O", 0.0937, 0.7397, 0.5408], ["Ga", 0.1024, 0.96, 0.9116], ["O", 0.1751, 0.6367, 0.4655], ["O", 0.1221, 0.9821, 0.5689], ["O", 0.7516, 0.9826, 0.9458], ["O", 0.7368, 0.7095, 0.7398], ["Al", 0.7557, 0.616, 0.9109], ["Ga", 0.8239, 0.3739, 0.8694], ["O", 0.8114, 0.3411, 0.8083], ["Al", 0.4136, 0.0908, 0.9003], ["O", 0.8776, 0.8751, 0.5666], ["Ga", 0.7273, 0.8671, 0.5406], ["Al", 0.7525, 0.2519, 0.7569], ["O", 0.7311, 0.5324, 0.9534], ["O", 0.1621, 0.2106, 0.7123]]}, "definitions": "The barrier for holes is the channel's valence edge less the insulator's, and that for electrons is the insulator's conduction edge less the channel's. By our own rule, the glass's valence edge passes over one filled level for every 20 anions, which in oxides usually puts it 0.2 to 0.7 eV under the highest, and with nitrogen can put it further. Its conduction edge passes over up to as many empty levels that are spread over fewer than ten atoms.", "run_times": ["r²SCAN and HSE06 on the channel's crystal in our DFT code (8 atoms): 44 s on 16 vCPUs (Intel Xeon).", "melt, quench and vibrations of the glass with PET-MAD, 6 runs (125 atoms): 1,262 to 3,240 s each on 4 vCPUs (AMD EPYC, Intel Xeon).", "r²SCAN relaxation of the glass in our DFT code, 6 runs (125 atoms): 113 to 561 s each on 16 vCPUs (AMD EPYC, Intel Xeon).", "levels of the glass in our DFT code, once with HSE06 and twice with dielectric-dependent PBE0, 6 runs (125 atoms): 274 to 1,217 s each on 16 vCPUs (AMD EPYC, Intel Xeon).", "melt and quench of the insulator on the channel with PET-MAD, 10 runs (254 atoms): 747 to 1,841 s each on 16 vCPUs (AMD EPYC, Intel Xeon).", "r²SCAN relaxation of the stack in our DFT code, 10 runs (254 atoms): 224 to 431 s each on 16 vCPUs (AMD EPYC, Intel Xeon)."]}